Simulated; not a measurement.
{"formula": "NbVFe", "space_group": "Imma", "property": "magnetic ordering temperature, exchange couplings and magnons", "method": {"name": "r²SCAN linear response, with a classical Monte Carlo", "program": "The DFT code and UppASD 6.0.2"}, "notes": ["The spins are turned slightly, with all the electrons free to relax, and the energy is mapped on E = −Σ J e·e over pairs of unit vectors, so a positive J favours parallel spins.", "The model leaves out anisotropy, which can hold a collinear order against a small gain.", "The Curie–Weiss temperature is much rougher than an ordering temperature, and can have the wrong sign where couplings compete.", "A coupling's neighbours are the number of such pairs that an atom of its first site has, on average.", "The remaining notes are on the crystal's structure and ground state.", "r²SCAN puts the magnetic metals Cr, Fe and Co too low in energy beside many of their compounds, so one that has been made can seem unstable, most of all where that element is among its competing phases.", "r²SCAN can give a metal moments that are too large, or that the real one lacks, and can choose the wrong order."], "caution": "Some of these results are doubtful; see the notes after them.", "values": {"curie_temperature_K": null, "mean_field_temperature_K": null, "curie_weiss_temperature_K": 311, "model_keeps_the_order": false, "magnon_bandwidth_meV": null, "mean_spins_with_what_they_induce_μB": {"V": 0.41, "Fe": 1.94}, "chief_couplings": [{"pair": "V–Fe", "distance_Å": 2.47, "neighbours": 4, "spins": "opposed", "J_meV": -15.3}, {"pair": "V–Fe", "distance_Å": 4.28, "neighbours": 8, "spins": "opposed", "J_meV": -2.2}, {"pair": "Fe–Fe", "distance_Å": 2.47, "neighbours": 2, "spins": "parallel", "J_meV": 45.1}, {"pair": "Fe–Fe", "distance_Å": 4.28, "neighbours": 4, "spins": "parallel", "J_meV": 7.6}, {"pair": "Fe–Fe", "distance_Å": 4.94, "neighbours": 2, "spins": "parallel", "J_meV": 6.2}, {"pair": "Fe–Fe", "distance_Å": 4.94, "neighbours": 8, "spins": "parallel", "J_meV": -0.6}, {"pair": "Fe–Fe", "distance_Å": 4.96, "neighbours": 2, "spins": "parallel", "J_meV": 5.2}, {"pair": "Fe–Fe", "distance_Å": 5.55, "neighbours": 4, "spins": "parallel", "J_meV": -8.1}, {"pair": "V–V", "distance_Å": 2.48, "neighbours": 2, "spins": "parallel", "J_meV": -5.5}]}, "structure": {"cell": {"a": 4.965, "b": 4.939, "c": 6.965}, "sites": [["Nb", "4e", 0, 0.25, 0.6257], ["V", "4c", 0.25, 0.25, 0.25], ["Fe", "4a", 0, 0, 0]], "relaxed_in": "r²SCAN", "starting_structure": "a calculated one from the Alexandria database"}, "ground_state": {"method": "r²SCAN", "program": "dft", "energy_above_hull_meV_per_atom": 18, "magnetic_order": "ferrimagnetic", "kind_of_order_is_decided_in_this_method": false}, "notes_on_the_results": {"notes": ["In this calculation it is a metal.", "All of one atom's couplings add up to: V +58.4, Fe +170 meV. In such a sum each counts as positive where it favours this order. The model fades them out between 12 and 24 Å, and each sum is of the faded ones, though the chief couplings are given whole. In the model, parallel spins lie 60 meV per spin above this order, with the structure held.", "Cooled in UppASD, the model ends in a spiral or canted state, 2.6 meV per spin below this order. That gain is 4.3% of the cooled state's energy. In that state the V–Fe pairs at 4.28 Å that are opposed in this order have a mean cosine of −0.44, and the Fe–Fe pairs at 5.55 Å that are parallel in this order have a mean cosine of −0.50.", "In a classical Monte Carlo (UppASD) the cooled state orders at 329 K, against 614 K in mean field. Since that state isn't the collinear order that was calculated, neither of its temperatures is given as a value. Couplings from small turns may not hold so far from the calculated order, so they suggest only that turning some spins would lower it. Pairs with the small moments of V carry 50% of the couplings. Such moments change their size as they turn, which the model leaves out, so the temperatures are rough. In a ferrimagnet the Curie–Weiss temperature describes only the susceptibility far above the transition, and says little about the transition itself.", "The response is on a k-mesh of 1,000 points, with a smearing of 0.1 eV.", "A metal's distant couplings converge slowly. In our test on 142 metals of up to 16 atoms, by the force theorem, a k-mesh 1.5 times as fine, with the couplings faded out by 36 Å, changed the mean-field temperature by a median 1%. It changed those stiffnesses and magnon speeds that we would give as values by a median 3%, and one in ten by over 14%, and it reversed the order's stability against small turns in 9 of the metals.", "The remaining notes are on the crystal's structure and ground state.", "Another structure of this formula, one built by analogy with a form of NbVNi, in space group Amm2, lies 12 meV per atom below the crystal.", "The magnetic order is undecided, since the lowest states are too close to rank with confidence."]}, "run_times": {"this_property": ["r²SCAN single point (6 atoms, 192 k-points, spin-polarised, light settings): 8 s on 4 vCPUs (AMD EPYC).", "r²SCAN single point with exchange couplings (6 atoms, 10×10×10 k-mesh, spin-polarised): 9.4 min on 8 vCPUs (Intel Xeon).", "UppASD, classical Heisenberg Monte Carlo temperature scan with the model's ground state (4 spins and 5,416 couplings per cell, supercells of some thousands of spins): 14 min on 4 vCPUs (AMD EPYC).", "Together these used 2.2 vCPU-hours."]}}